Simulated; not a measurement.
{"formula": "Pu3I7Br", "space_group": "P3m1", "property": "a calculation that gave no result", "of": {"calculation": "the peeling of one layer"}, "method": {"name": "the peeling of one layer, for the crystal as relaxed in r²SCAN+rVV10", "program": "The DFT code for the ground state"}, "notes": ["The remaining notes are on the crystal's structure and ground state.", "A partly filled 5f shell has several states in r²SCAN, and a calculation can end in one that is up to 0.1 eV per atom above the lowest, with another gap and another ranking of the magnetic orders. In our tests, r²SCAN's volumes for metals with moments on plutonium ran from 6% too small to 10% too large. In our tests, r²SCAN put plutonium's dihalides, Pu₂Cl₅ and Pu₂Br₅ 50 to 150 meV per atom below mixtures of the metal and the trihalide. That is doubtful, since a study of the phase diagram of Pu and PuCl₃ found no lower chloride (Los Alamos report LADC-5728).", "The ground state's moments on plutonium are the spins alone, without the orbital moments that spin–orbit coupling brings. The real moments on plutonium, and their order, may be quite different, and in many such metals they vanish.", "Without a U, r²SCAN+rVV10 can turn an insulating oxide or halide with moments into a metal.", "r²SCAN+rVV10 can give a metal moments that are too large, or that the real one lacks, and can choose the wrong order."], "caution": "The crystal's structure or ground state is in some doubt; see the notes after the results.", "structure": {"cell": {"a": 8.934, "c": 6.841}, "sites": [["Pu", "3d", 0.1688, 0.8312, 0], ["I", "1a", 0, 0, 0.2678], ["I", "3d", 0.4978, 0.5022, 0.2623], ["I", "3d", 0.8327, 0.1673, 0.7479], ["Br", "1b", "1/3", "2/3", 0.772]], "relaxed_in": "r²SCAN+rVV10", "starting_structure": "a calculated one from the Alexandria database"}, "ground_state": {"method": "r²SCAN+rVV10", "program": "dft", "energy_above_hull_meV_per_atom": 29, "magnetic_order": "ferrimagnetic", "kind_of_order_is_decided_in_this_method": false}, "notes_on_the_results": {"notes": ["It was stopped before it finished.", "The remaining notes are on the crystal's structure and ground state.", "Its opposed Pu moments are equal, as in an antiferromagnet, and it counts as ferrimagnetic only because the cell that was calculated lacks the symmetry that relates their sites in the structure that is given.", "In its magnetic order, a distortion strains the crystal by up to 0.5% and shifts atoms by up to 0.03 Å, which is averaged out in the structure that is given.", "The ground state's Fermi level lies less than 0.1 eV above a gap of about 0.5 eV, with 2 electrons between them for every 22 atoms. Spin–orbit coupling, which is left out, splits the 5f bands of plutonium, and DFT can miss strong correlation in them, so the real states at the Fermi level may be quite different."]}, "run_times": {"this_calculation": ["r²SCAN+rVV10 single point, with its SCF unconverged, 4 runs (22 atoms, spin-polarised): from 9.3 min (40 k-points, light settings) to 3.4 h (280 k-points) on 16 vCPUs, summing to 4.6 h.", "r²SCAN+rVV10 single point, 4 runs (22 atoms, spin-polarised): from 48 min (40 k-points, light settings) to 5.3 h (280 k-points) on 32 vCPUs (Intel Xeon), summing to 9.2 h.", "r²SCAN+rVV10 single point, 3 runs (spin-polarised): from 21 min (11 atoms, 192 k-points) to 51 min (22 atoms, 40 k-points, light settings) on 16 vCPUs (Intel Xeon), summing to 2.0 h.", "r²SCAN+rVV10 single point with band energies, 3 runs (11 atoms, 192 k-points, spin-polarised): from 16 min (bands at 40 k-points) to 33 min (bands at 139 k-points) on 16 vCPUs, summing to 69 min.", "r²SCAN+rVV10 relaxation in a fixed cell, with its SCF unconverged, 7 runs (22 atoms, 28 k-points, spin-polarised, cell with vacuum): 17 to 94 min each on 16 vCPUs, summing to 4.3 h.", "r²SCAN+rVV10 relaxation in a fixed cell, 7 runs (22 atoms, 28 k-points, spin-polarised, cell with vacuum): from 87 min (5 steps) to 3.0 h (10 steps) on 32 vCPUs (AMD EPYC), summing to 15 h.", "Together these used 966 vCPU-hours."]}}